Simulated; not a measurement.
{"material": "amorphous Zr₄₆Y₂₂Hf₂₁Si₁₁ oxide", "family": "amorphous high-κ oxides", "design": {"base": "Zr", "second": "Hf", "second_percent": 21, "third": "Y", "third_percent": 22, "fourth": "Si", "fourth_percent": 11, "nitrogen": 0}, "nominal_atomic_percent": {"Hf": 7.27, "O": 65.4, "Si": 3.81, "Y": 7.61, "Zr": 15.92}, "method": "One cell of this glass, which learned potentials quenched from the melt and DFT then relaxed. One cell's values scatter about the glass's. Springs kept the hot anions from pairing. So fast a quench leaves more disorder than a real glass has, and the composition may really crystallise or unmix. VASP then calculated the cells in r²SCAN+rVV10 at one k-point, without spin. A cell counts as relaxed if no force is over 0.15 eV/Å. A learned potential proposes how the ions follow a strain or a field, and directions in which it slides are pinned. That can leave one cell's modulus a fifth too high. The moduli are Voigt's averages, an upper bound. Neighbours are counted within 1.32 times the cation's usual distance to its three nearest anions, and their means are over the cations. The mean bond length averages each kind of bond's median. The formation energy is from the elements' crystals and molecules, whose runs had their own cutoff and k-meshes, with no correction. The electrons' responses are plain r²SCAN's. The spectrum is of independent electrons on a finer mesh, with the empty bands raised by HSE06's shift. Tauc's line is fitted where α is 30,000 to 200,000 per cm, and no gap is given where it ends well below the cells' lowest transitions. The index is at 633 nm, from ε∞ in a finite field, with that spectrum's dispersion.", "check_against_measurements": {"summary": "Against measurements on dense films and bulk glasses of oxides and oxynitrides, this method's mean error, and its root-mean-square error in a change, were: density 1% low and 5% (45 cases); Young's modulus 18% low and 21% (29 cases); index 1% high and 3% (34 cases); dielectric constant κ 3% low and 37% (76 cases); Tauc gap 13% low and 23% (31 cases, and 1 with no value). Over amorphous materials of all sorts, they were 1% high and 2% for 50 bond lengths, and 1% high and 13% for 53 coordination numbers. No formation energy or thermal conductivity was compared.", "properties": {"density": {"bar": "met", "least_change_taken_as_resolved": "12%"}, "Young's modulus": {"bar": "missed, with an error in a change of 21% (23% among films), against a bar of 11% and 64% for predicting no change", "least_change_taken_as_resolved": "26%"}, "refractive index": {"bar": "missed, with an error in a change of 4.1% among films, against a bar of 3.5% and 19% for predicting no change", "least_change_taken_as_resolved": "7%"}, "dielectric constant κ": {"bar": "missed, with an error in a change of 37% (45% among films), against a bar of 15% and 90% for predicting no change", "least_change_taken_as_resolved": "57%"}, "Tauc gap": {"bar": "missed, with an error in a change of 23%, against a bar of 9% and 39% for predicting no change", "least_change_taken_as_resolved": "26%"}, "mean bond length": {"bar": "missed, with an error in a change of 2.7% among films, against a bar of 2% and 22% for predicting no change", "least_change_taken_as_resolved": "4%"}, "mean coordination number": {"bar": "missed, with an error in a change of 13% (15% among films), against a bar of 10% and 69% for predicting no change", "least_change_taken_as_resolved": "17%"}}}, "known_limit": "In the comparison with measurements, five of nine films with much La or Zr had a calculated κ of 1.6 to 1.8 times the measured one, though two of LaLuO₃ had a third too little. So a rise in κ that comes from adding either may not be real.", "atoms_in_the_cell": {"Hf": 7, "O": 66, "Si": 4, "Y": 8, "Zr": 16}, "density_g_per_cm3": 5.916, "youngs_modulus_gpa": 119.844, "mean_coordination": 6.2, "mean_bond_length_angstrom": 2.128, "formation_energy_ev_per_atom": -3.665, "static_dielectric_constant": 18.949, "refractive_index": 2.049, "tauc_gap_ev": 5.233, "bulk_modulus_gpa": 120.076, "shear_modulus_gpa": 44.931, "electronic_dielectric_constant": 4.074, "hse06_gap_between_levels_at_gamma_ev": 5.184, "failures": [], "structure_from_the_learned_potential": {"cubic_cell_side_angstrom": 10.89, "positions_angstrom": {"Hf": [[2.484, 1.474, 1.742], [5.412, 10.691, 1.286], [5.518, 7.061, 1.775], [7.051, 9.543, 4.069], [0.65, 3.042, 7.139], [0.623, 10.406, 7.834], [6.375, 9.93, 9.329]], "O": [[10.136, 4.706, 1.384], [4.306, 3.574, 9.925], [10.093, 8.972, 8.422], [8.025, 2.83, 8.1], [8.799, 5.543, 9.097], [4.637, 8.875, 8.098], [5.072, 5.684, 8.495], [0.427, 2.242, 5.163], [1.676, 5.005, 6.196], [4.692, 9.764, 10.514], [2.579, 1.719, 3.931], [10.329, 7.906, 2.563], [8.345, 4.476, 3.831], [7.152, 8.417, 8.217], [4.16, 3.9, 4.844], [5.155, 8.919, 2.492], [6.469, 3.137, 2.53], [4.87, 0.642, 5.75], [7.065, 5.859, 6.72], [0.135, 0.263, 9.728], [3.968, 6.397, 6.223], [1.152, 8.747, 10.32], [6.85, 2.505, 4.966], [8.823, 8.15, 5.221], [1.344, 7.95, 4.461], [6.517, 0.294, 2.999], [7.979, 0.115, 8.535], [7.417, 7.832, 2.887], [1.692, 10.566, 1.083], [4.693, 5.172, 1.096], [2.017, 2.208, 10.654], [6.944, 4.179, 10.442], [7.585, 10.52, 5.814], [4.237, 1.319, 0.358], [5.205, 0.59, 8.425], [8.846, 9.952, 3.131], [10.552, 1.325, 7.506], [9.823, 7.078, 0.147], [10.131, 4.321, 6.509], [9.938, 10.005, 0.767], [0.955, 10.623, 3.88], [3.119, 6.95, 2.5], [2.444, 6.763, 8.882], [1.653, 5.168, 0.074], [3.9, 3.022, 2.148], [7.262, 6.765, 0.696], [10.443, 9.954, 6.127], [6.675, 1.326, 0.472], [2.627, 10.863, 8.743], [3.518, 8.98, 5.451], [10.852, 3.334, 9.048], [8.883, 2.128, 3.221], [9.442, 2.286, 0.111], [1.943, 0.461, 6.263], [0.148, 6.888, 6.811], [6.22, 8.137, 5.396], [2.662, 2.976, 7.731], [4.143, 7.361, 10.831], [3.873, 0.165, 2.584], [7.22, 9.659, 0.389], [10.589, 5.747, 4.367], [5.56, 5.983, 3.436], [1.987, 8.872, 7.569], [5.546, 3.37, 7.321], [1.742, 4.659, 3.06], [0.655, 2.342, 1.933]], "Si": [[0.503, 10.142, 0.078], [0.098, 5.54, 5.897], [1.432, 1.008, 4.787], [7.625, 3.052, 3.678]], "Y": [[10.563, 3.623, 3.513], [0.025, 7.077, 9.102], [6.709, 1.444, 6.88], [3.038, 9.076, 3.321], [4.869, 1.861, 3.958], [0.877, 6.347, 2.073], [8.532, 0.781, 1.596], [7.545, 6.332, 4.556]], "Zr": [[10.455, 9.085, 4.227], [3.142, 8.664, 9.592], [3.582, 5.528, 10.174], [8.549, 5.35, 0.138], [3.521, 1.762, 9.355], [8.731, 8.356, 1.337], [0.441, 3.404, 0.178], [3.74, 10.408, 6.872], [6.992, 4.568, 8.338], [5.652, 7.308, 7.09], [8.657, 9.221, 6.952], [2.21, 7.431, 6.205], [9.327, 1.686, 9.116], [3.926, 4.368, 6.74], [3.707, 4.91, 3.054], [5.524, 3.082, 0.686]]}}, "structure_relaxed_by_dft": {"cubic_cell_side_angstrom": 10.88, "positions_angstrom": {"Hf": [[2.492, 1.484, 1.731], [5.412, 10.679, 1.28], [5.512, 7.057, 1.776], [7.035, 9.536, 4.073], [0.637, 3.043, 7.127], [0.628, 10.397, 7.835], [6.376, 9.928, 9.321]], "O": [[10.139, 4.703, 1.393], [4.302, 3.577, 9.912], [10.096, 8.963, 8.426], [8.01, 2.82, 8.1], [8.781, 5.541, 9.082], [4.641, 8.878, 8.091], [5.087, 5.696, 8.505], [0.421, 2.24, 5.162], [1.657, 4.995, 6.191], [4.681, 9.757, 10.503], [2.571, 1.715, 3.921], [10.315, 7.897, 2.555], [8.335, 4.478, 3.82], [7.143, 8.413, 8.212], [4.148, 3.887, 4.834], [5.153, 8.919, 2.5], [6.475, 3.109, 2.512], [4.87, 0.626, 5.733], [7.054, 5.851, 6.706], [0.145, 0.271, 9.73], [3.956, 6.386, 6.224], [1.152, 8.743, 10.314], [6.837, 2.51, 4.963], [8.803, 8.153, 5.218], [1.345, 7.929, 4.429], [6.517, 0.299, 2.99], [7.985, 0.099, 8.517], [7.399, 7.824, 2.882], [1.699, 10.546, 1.101], [4.703, 5.165, 1.098], [2.025, 2.208, 10.639], [6.939, 4.169, 10.435], [7.567, 10.512, 5.807], [4.243, 1.317, 0.352], [5.208, 0.59, 8.416], [8.834, 9.941, 3.136], [10.542, 1.321, 7.504], [9.817, 7.061, 0.148], [10.102, 4.324, 6.515], [9.926, 9.996, 0.773], [0.947, 10.606, 3.882], [3.142, 6.945, 2.489], [2.448, 6.754, 8.871], [1.654, 5.171, 0.075], [3.895, 3.02, 2.14], [7.256, 6.746, 0.698], [10.431, 9.948, 6.128], [6.677, 1.305, 0.438], [2.631, 10.848, 8.737], [3.505, 8.97, 5.432], [10.839, 3.335, 9.04], [8.884, 2.123, 3.235], [9.429, 2.297, 0.121], [1.943, 0.456, 6.257], [0.151, 6.896, 6.805], [6.198, 8.136, 5.393], [2.647, 2.961, 7.714], [4.148, 7.357, 10.831], [3.877, 0.174, 2.582], [7.208, 9.636, 0.387], [10.562, 5.757, 4.365], [5.56, 5.974, 3.437], [1.991, 8.863, 7.562], [5.519, 3.359, 7.33], [1.741, 4.66, 3.067], [0.66, 2.341, 1.936]], "Si": [[0.503, 10.134, 0.088], [0.081, 5.543, 5.896], [1.424, 1.006, 4.783], [7.619, 3.05, 3.673]], "Y": [[10.553, 3.628, 3.508], [0.034, 7.062, 9.103], [6.705, 1.444, 6.867], [3.023, 9.08, 3.295], [4.86, 1.853, 3.953], [0.881, 6.351, 2.073], [8.524, 0.784, 1.609], [7.544, 6.33, 4.556]], "Zr": [[10.439, 9.068, 4.225], [3.144, 8.66, 9.581], [3.581, 5.529, 10.166], [8.549, 5.333, 0.14], [3.529, 1.764, 9.331], [8.716, 8.344, 1.334], [0.444, 3.398, 0.179], [3.736, 10.391, 6.86], [6.98, 4.561, 8.334], [5.652, 7.297, 7.093], [8.654, 9.226, 6.959], [2.206, 7.428, 6.184], [9.318, 1.688, 9.111], [3.907, 4.356, 6.721], [3.709, 4.908, 3.048], [5.523, 3.077, 0.677]]}}, "run_times": ["melt and quench on the learned potential PET-MAD-S 1.6 (with VASP's single points, to correct its pressure), 6 runs (99 to 101 atoms): 5,598 to 6,666 s each on 4 vCPUs (AMD EPYC).", "r²SCAN+rVV10 relaxation in VASP, 6 runs (99 to 101 atoms): 246 to 522 s each on 16 vCPUs (AMD EPYC, Intel Xeon).", "r²SCAN response to a field in VASP, 4 runs (101 atoms): 1,202 to 2,773 s each on 16 vCPUs (AMD EPYC, Intel Xeon).", "r²SCAN+rVV10 force constants in VASP, 4 runs (101 atoms): 478 to 955 s each on 16 vCPUs (AMD EPYC, Intel Xeon).", "r²SCAN+rVV10 elastic constants in VASP, 6 runs (99 to 101 atoms): 704 to 1,336 s each on 16 vCPUs (AMD EPYC, Intel Xeon).", "HSE06 levels in VASP, 4 runs (101 atoms): 219 to 287 s each on 16 vCPUs (AMD EPYC).", "r²SCAN optical spectrum in VASP, 4 runs (101 atoms): 789 to 971 s each on 16 vCPUs (AMD EPYC)."]}